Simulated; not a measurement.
{"formula": "Zr2Ga", "space_group": "I4/mcm", "property": "orbital make-up of the electronic states", "method": {"name": "r²SCAN, with Löwdin's projections of the states", "program": "our DFT code", "known_error": "In our tests on 61 crystals, our DFT code and VASP agreed within 0.05 eV on a centre and 1 point on a share nine times in ten, but another choice of orbitals often changes a share by 10 to 60% of itself, and typically moves a centre by 0.1 eV, or by 0.3 for an early metal's d and 0.7 for a metal's p."}, "notes": ["Our DFT code projects the states on free atoms' orbitals, made orthogonal by Löwdin's method, and our own script averages over energy, so counts and shares are approximate.", "A shell's centre is the mean energy of the middle 80% of its filled states, over all its element's atoms, and its marks are the means around their 10% and 90% points. Its count includes its share of the bonds, so a formally empty shell has one too.", "Energies are from the Fermi level, and states are counted down to −17 eV. A shell may have gaps between its marks, so its centre is a mean and needn't be a level. Weight in a distant band can pull a mark far out, and the centre too.", "Densities of states are of both spins, and are converged to about 5%, except beside narrow peaks and in dips. Those at the Fermi level are averaged over about 0.1 eV, so beside a steep edge they take in its tail.", "The rest of the states lies in shells that aren't named, such as most elements' outer s, or in no orbital, as between the atoms. Most metals' empty p shells aren't projected on, so their neighbours' counts and shares take in part of that weight."], "caution": "The crystal's structure or ground state is in some doubt; see the notes after the results.", "values": {"filled_shells": {"Zr 4d": {"electrons_per_atom": 3.0, "centre_eV": -1.06, "lower_mark_eV": -3.6, "upper_mark_eV": -0.2}, "Ga 4s": {"electrons_per_atom": 1.1, "centre_eV": -6.29, "lower_mark_eV": -8.0, "upper_mark_eV": -2.6}, "Ga 4p": {"electrons_per_atom": 2.5, "centre_eV": -1.96, "lower_mark_eV": -5.3, "upper_mark_eV": -0.4}}, "states_at_the_fermi_level_per_eV_per_atom": 0.85, "mean_states_per_eV_per_atom_in_ranges_from_the_fermi_level": {"−1.5 to 0 eV": 1.34, "−0.3 to 0 eV": 1.14, "0 to 0.3 eV": 0.75, "0 to 1.5 eV": 0.55}, "shares_at_the_fermi_level_percent": {"Zr 4d": 78, "Ga 4p": 12, "Ga 4s": 1, "the rest": 9}, "states_at_the_fermi_level_per_eV_per_atom_of_its_element": {"Zr 4d": 0.99, "Ga 4s": 0.018, "Ga 4p": 0.32}}, "structure": {"cell": {"a": 6.689, "c": 5.457}, "sites": [["Zr", "8h", 0.154, 0.654, 0], ["Ga", "4a", 0, 0, 0.25]], "relaxed_in": "r²SCAN", "starting_structure": "a measured one from the Crystallography Open Database"}, "ground_state": {"method": "r²SCAN", "program": "our DFT code", "energy_above_hull_meV_per_atom": 0, "magnetic_order": "none"}, "notes_on_the_results": {"notes": ["Within 1.5 eV of the Fermi level the density of states, per eV and atom and averaged over about 0.1 eV, is highest (1.89) at −0.60 eV. It stays above half of that from −1.23 to −0.03 eV. Within 1.5 eV of the Fermi level it is lowest (0.35) at +0.65 eV.", "The remaining notes are on the crystal's structure and ground state.", "Learned potentials relaxed some other structures of this formula and put them higher, and DFT didn't calculate them, so one may still be lower."]}, "run_times": {"this_property": ["Our DFT code, r²SCAN single point with density of states (6 atoms, 9×9×9 k-mesh, 16×16×16 k-mesh for the density of states): 13 s on 16 vCPUs (Intel Xeon)."]}}